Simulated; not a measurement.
{"formula": "BaTi3Bi4", "space_group": "Fmmm", "property": "relaxed structure and formation energy", "method": {"name": "r²SCAN+rVV10", "program": "dft"}, "notes": ["A learned potential took the relaxation's first steps, and DFT finished it. No distortion of lower symmetry was looked for, except any that an order of spins or orbitals brings, so the crystal may be unstable against one.", "The values with spin–orbit coupling rest on a further run, with no atom moved. All the others leave it out. In our tests on four compounds of Pb, formation energies lay 0.12 eV per atom below measured enthalpies on average without the coupling, and 0.03 below with it.", "The hull is built from a list of measured and predicted phases of these elements, in the same method. Most of those were relaxed by a learned potential and then loosely by DFT, which in a few left the potential's cell as it was.", "In our tests the cohesive energies of 22 transition metals missed by 0.4 eV per atom on average, and a compound carries its elements' errors in proportion.", "Without spin–orbit coupling, which lowers free atoms of Tl, Pb, Bi and Po, the cohesive energy is too high.", "The states at the Fermi level are averaged over about 0.1 eV.", "A label such as Ti1 counts that element's sites, in the structure's order.", "Our list of phases has no other structure of this formula, so none was compared."], "values": {"formation_energy_eV_per_atom": -0.548, "energy_above_hull_meV_per_atom": 0, "cohesive_energy_eV_per_atom": 3.94, "band_gap_eV": 0.0, "states_at_fermi_level_per_eV_per_atom": 0.34, "unenhanced_sommerfeld_coefficient_mJ_per_K2_per_mol_of_atoms": 0.79, "density_g_per_cm3": 8.89, "volume_Å3_per_atom": 26.07, "magnetic_order": "none", "formation_energy_with_spin_orbit_eV_per_atom": -0.516, "band_gap_with_spin_orbit_eV": 0.0, "states_at_fermi_level_with_spin_orbit_per_eV_per_atom": 0.37, "dimensions_of_bonding": 3, "is_polar": false, "nearest_neighbours_Å": {"Ti–Bi": 2.87, "Ba–Bi": 3.52}, "neighbours": {"Ba": "9 Bi at 3.52 to 3.83 Å and 2 Ba at 4.08 Å", "Ti1": "6 Bi (4 at 2.87 and 2 at 3.07 Å) and 4 Ti at 3.01 Å", "Ti2": "6 Bi (2 at 2.87, 2 at 2.88 and 2 at 3.07 Å) and 4 Ti (2 at 3.01 and 2 at 3.02 Å)", "Bi1": "6 Ti (2 at 2.87 and 4 at 2.88 Å)", "Bi2": "6 Ti at 3.07 Å, 1 Bi at 3.46 Å and 1 Ba at 3.52 Å", "Bi3": "3 Ti at 2.87 Å, 3 Bi (1 at 3.44 and 2 at 3.50 Å) and 4 Ba (2 at 3.54, 1 at 3.56 and 1 at 3.83 Å)"}, "lowest_mixture_of_other_formulas": [{"formula": "BaTi3Bi5", "space_group": "P6/mmm", "share_of_atoms": 0.696, "formation_energy_eV_per_atom": -0.472, "structure_is_from": "our own calculations"}, {"formula": "Ti2Bi", "space_group": "I4/mmm", "share_of_atoms": 0.196, "formation_energy_eV_per_atom": -0.26, "structure_is_from": "the Materials Project"}, {"formula": "Ba4TiBi4", "space_group": "P-43n", "share_of_atoms": 0.107, "formation_energy_eV_per_atom": -1.008, "structure_is_by_analogy": true}], "energy_above_that_mixture_meV_per_atom": -61}, "structure": {"cell": {"a": 6.041, "b": 10.419, "c": 26.507}, "sites": [["Ba", "8i", 0, 0, 0.1981], ["Ti", "8i", 0, 0, 0.4142], ["Ti", "16j", 0.25, 0.25, 0.087], ["Bi", "8h", 0, 0.3319, 0], ["Bi", "8i", 0, 0, 0.0652], ["Bi", "16m", 0, 0.165, 0.3273]], "relaxed_in": "r²SCAN+rVV10", "before_relaxation": {"source": "a guess, made by putting other elements into another crystal's structure, and relaxing or resizing it with learned potentials", "space_group": "Fmmm", "cell": {"a": 6.108, "b": 10.502, "c": 26.762}, "sites": [["Ba", "8i", 0, 0, 0.198], ["Ti", "8i", 0, 0, 0.4142], ["Ti", "16j", 0.25, 0.25, 0.0877], ["Bi", "8h", 0, 0.3312, 0], ["Bi", "8i", 0, 0, 0.0661], ["Bi", "16m", 0, 0.1638, 0.3274]]}}, "notes_on_the_results": {"notes": ["The formation energy is relative to bcc Ba, ω-Ti (lower in r²SCAN+rVV10 than its usual form) and rhombohedral Bi.", "The relaxed crystal is itself among the listed phases, one built by analogy with a form of CaTi₃Bi₄.", "No lower state came from starting with parallel spins."], "on_the_method": {"known_error": "On compounds with a large volume per atom in our tests, it missed measured formation enthalpies by 0.06 eV per atom and volumes by 1.7% on average. Its competing phases and elements may have used any of our builds. Put on one zero, their energies agreed within 0.13 meV per atom in nine of ten, but about one magnetic run in fifty ended in another state."}}, "run_times": {"relaxation_and_ground_state": ["The learned potential PET-MAD, first guess at the structure, which DFT may not use (16 atoms): 11 s on 4 vCPUs (AMD EPYC).", "r²SCAN+rVV10 single point (16 atoms, 24 k-points, spin-polarised): 31 s on 4 vCPUs (AMD EPYC).", "r²SCAN+rVV10 single point, 4 runs (16 atoms): from 8 s (96 k-points, light settings) to 18 s (96 k-points, spin-polarised, light settings) on 16 vCPUs (AMD EPYC), summing to 55 s.", "r²SCAN+rVV10 relaxation (16 atoms, 96 k-points, 5 steps): 17 s on 16 vCPUs (AMD EPYC).", "r²SCAN+rVV10 single point with band energies (16 atoms, 120 k-points, bands at 110 k-points): 26 s on 16 vCPUs (AMD EPYC).", "r²SCAN+rVV10 single point with density of states (16 atoms, 75 k-points, 600-point k-mesh for the density of states): 20 s on 16 vCPUs (AMD EPYC).", "r²SCAN+rVV10+SOC single point with density of states (16 atoms, 75 k-points, 600-point k-mesh for the density of states): 63 s on 16 vCPUs (AMD EPYC).", "Together these used 51 vCPU-minutes."]}}